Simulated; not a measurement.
{"formula": "TiVCrMn", "space_group": "P4mm", "property": "magnetic ground state among collinear orders", "method": {"name": "r²SCAN", "program": "dft", "known_error": "On metals of V to Ni other than oxides and halides in our tests, it told rightly whether a magnet has a net moment or is an antiferromagnet in 82 of 96, made strong magnets' net moments 14% too large on average, and gave moments to 13 of 22 that have no magnetic order. Its competing phases and elements may have used any of our builds. Put on one zero, their energies agreed within 0.13 meV per atom in nine of ten, but about one magnetic run in fifty ended in another state."}, "notes": ["The moments are spins alone, and a site's is that within a sphere whose radius is about 0.4 of its atom's shortest bond.", "Moments that are too large can reverse the polarisation's sign, as they do in iron.", "r²SCAN puts the magnetic metals Cr, Fe and Co too low in energy beside many of their compounds, so one that has been made can seem unstable, most of all where that element is among its competing phases.", "In our tests r²SCAN made most magnetic metals' net moments too large, a few by over half. A weak moment can be several times too large, and even a large one may not be real."], "caution": "Some of these results are doubtful; see the notes after them.", "values": {"magnetic_order": "ferrimagnetic", "kind_of_order_is_decided_in_this_method": true, "net_moment_μB_per_formula_unit": 1.95, "magnetisation_T": 0.41, "site_moments_μB": {"Ti": -0.68, "V": -1.69, "Cr": 2.03, "Mn": 2.71}, "spin_polarisation_at_fermi_level_percent": -70, "list_of_orders": [{"order": "the ground state's order (spins opposed in all of the Cr–V pairs at 2.56 Å, none of the Cr–Mn pairs at 2.85 Å, none of the Cr–Cr pairs at 3.02 Å and none of the Cr–Mn pairs at 3.25 Å)", "energy_meV_per_magnetic_atom": 0}, {"order": "spins opposed in all of the Cr–V pairs at 2.56 Å, none of the Cr–Mn pairs at 2.85 Å, none of the Cr–Cr pairs at 3.02 Å and all of the Cr–Mn pairs at 3.25 Å", "energy_meV_per_magnetic_atom": 43}, {"order": "spins opposed in none of the Cr–Mn pairs at 2.85 Å, half of the Cr–Cr pairs at 3.02 Å and none of the Cr–Mn pairs at 3.25 Å (no moment on V and 1.2 μB on Cr)", "energy_meV_per_magnetic_atom": 183}]}, "structure": {"cell": {"a": 3.018, "c": 6.095}, "sites": [["Ti", "1a", 0, 0, 0], ["V", "1a", 0, 0, 0.5051], ["Cr", "1b", 0.5, 0.5, 0.7368], ["Mn", "1b", 0.5, 0.5, 0.2698]], "relaxed_in": "r²SCAN", "starting_structure": "a calculated one from the Alexandria database"}, "ground_state": {"method": "r²SCAN", "program": "dft", "energy_above_hull_meV_per_atom": 51}, "notes_on_the_results": {"notes": ["By their coarse meshes of k-points, the list's energies can be several meV off.", "The polarisation is averaged over about 0.1 eV, and is negative since it favours the minority spin.", "Spins are opposed in all of the Cr–V pairs at 2.56 Å and in all of the Mn–V pairs at 2.57 Å.", "This is the lowest state found from 21 collinear starts. The list's distances and energies, per V or Cr or Mn atom, are from rougher runs with fewer k-points, on the structure relaxed from parallel spins. Some spins of a parallel start turned over by themselves, so there is no relaxed parallel state to compare with. The list leaves out further states, from +187 up."]}}